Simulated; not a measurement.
{"formula": "ScRhGa3", "space_group": "Pm-3m", "property": "plasma frequency and Fermi velocity", "method": {"name": "r²SCAN", "program": "The DFT code and BoltzTraP2 26.3.1", "known_error": "In our tests on 28 metals, its plasma frequencies missed the measured ones by 13% in the median and were mostly too high, most of all in the magnets Fe and FeSn, at 1.7 and 2.6 times the measured."}, "notes": ["BoltzTraP2 interpolated the bands from 231 irreducible k-points. The sums over the Fermi surface are at 300 K, without spin–orbit coupling. The plasma frequency is Drude's, unscreened. All electrons are taken to have one mean free path λ, which isn't calculated. Correlations that make electrons heavier are left out."], "values": {"plasma_frequency_eV": 2.95, "rms_fermi_velocity_1e5_m_per_s": 3.52, "resistivity_times_mean_free_path_1e-16_ohm_m2": 21.8}, "structure": {"cell": {"a": 6.219}, "sites": [["Sc", "3c", 0, 0.5, 0.5], ["Rh", "3d", 0.5, 0, 0], ["Ga", "1b", 0.5, 0.5, 0.5], ["Ga", "8g", 0.2175, 0.2175, 0.2175]], "relaxed_in": "r²SCAN", "starting_structure": "a calculated one, made by putting other elements into a structure from the Materials Project or the Crystallography Open Database and relaxing it with the learned potential PET-OMat"}, "ground_state": {"method": "r²SCAN", "program": "dft", "energy_above_hull_meV_per_atom": 18, "magnetic_order": "none"}, "notes_on_the_results": {"notes": ["On their own k-mesh, these sums have 0.43 states per eV and atom at the Fermi level."]}, "run_times": {"this_property": ["r²SCAN single point with band energies, 2 runs (15 atoms, 256 k-points): 22 s (bands at 28 k-points) and 27 s (bands at 44 k-points) on 4 vCPUs (AMD EPYC).", "r²SCAN single point with band energies, 5 runs (15 atoms, 256 k-points): from 13 s (bands at 110 k-points) to 37 s (bands at 320 k-points) on 16 vCPUs (AMD EPYC), summing to 2.2 min.", "BoltzTraP2, band interpolation and Boltzmann transport, 4 runs (15 atoms, 6 bands): from 3 s (28 irreducible k-points) to 5 s (231 irreducible k-points) on 4 vCPUs (AMD EPYC), summing to 15 s.", "Together these used 39 vCPU-minutes."]}}